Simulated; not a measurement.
{"formula": "Ba2LaUS6", "space_group": "P2_1/c", "property": "orbital make-up of the electronic states", "method": {"name": "r²SCAN+rVV10, with Löwdin's projections of the states", "program": "our DFT code", "known_error": "In our tests on 61 crystals, our DFT code and VASP agreed within 0.05 eV on a centre and 1 point on a share nine times in ten, but another choice of orbitals often changes a share by 10 to 60% of itself, and typically moves a centre by 0.1 eV, or by 0.3 for an early metal's d and 0.7 for a metal's p."}, "notes": ["Our DFT code projects the states on free atoms' orbitals, made orthogonal by Löwdin's method, and our own script averages over energy, so counts and shares are approximate.", "A shell's centre is the mean energy of the middle 80% of its filled states, over all its element's atoms, and its marks are the means around their 10% and 90% points. Its count includes its share of the bonds, so a formally empty shell has one too.", "Energies are from the valence-band top, and states are counted down to −12 eV, or −17 for Ba 5p, La 5d, U 6d and S 3p. A shell may have gaps between its marks, so its centre is a mean and needn't be a level. Weight in a distant band can pull a mark far out, and the centre too.", "In reality the 5f states of U are much changed by spin–orbit coupling and by correlation, which are left out, so their figures are only a rough guide.", "The shares of the highest filled and the lowest empty state are means over any states that are degenerate with them. Those within 0.3 eV can differ, since a flatter band nearby can outweigh that state.", "The rest of the states lies in shells that aren't named, such as most elements' outer s, or in no orbital, as between the atoms. Most metals' empty p shells aren't projected on, so their neighbours' counts and shares take in part of that weight.", "The empty d shell of Ba is projected on for the shares, and not for the counts.", "The d shells of Ba, La and U are wide enough to take in part of the neighbours' states, so their weight in the filled states can be too high.", "The f shell of La is empty in the free atom, so its count is mixed in from other states, and its weight in the filled states depends much on the projection.", "These states are calculated without spin–orbit coupling, which would split Ba 5p.", "The remaining notes are on the crystal's structure and ground state.", "A partly filled 5f shell has several states in r²SCAN, and a calculation can end in one that is up to 0.1 eV per atom above the lowest, with another gap and another ranking of the magnetic orders.", "The ground state's moments on uranium are the spins alone, without the orbital moments that spin–orbit coupling brings. The real moments on uranium, and their order, may be quite different, or they may vanish.", "r²SCAN puts the filled 5f levels of uranium too high and the empty ones too low, so the real gap may be much wider than r²SCAN's.", "With spin–orbit coupling a gap in r²SCAN+rVV10 is usually too narrow, so it needn't be nearer the real one than the gap without.", "r²SCAN+rVV10 can choose the wrong magnetic order, or give one to a crystal that really has none."], "caution": "The crystal's structure or ground state is in some doubt; see the notes after the results.", "structure": {"cell": {"a": 7.246, "b": 7.596, "c": 12.686, "beta": 124.65}, "sites": [["Ba", "4e", 0.2698, 0.0673, 0.7499], ["La", "2a", 0, 0, 0], ["U", "2d", 0.5, 0, 0.5], ["S", "4e", 0.1626, 0.0284, 0.2613], ["S", "4e", 0.2578, 0.6889, 0.0495], ["S", "4e", 0.3683, 0.2112, 0.0535]], "relaxed_in": "r²SCAN+rVV10", "starting_structure": "a calculated one from the Alexandria database"}, "values": {"filled_shells": {"Ba 5p": {"electrons_per_atom": 6.0, "centre_eV": -12.26, "lower_mark_eV": -12.7, "upper_mark_eV": -11.1}, "La 5d": {"electrons_per_atom": 1.8, "centre_eV": null, "lower_mark_eV": null, "upper_mark_eV": -1.3}, "La 4f": {"electrons_per_atom": 0.2, "centre_eV": -1.4, "lower_mark_eV": -4.3, "upper_mark_eV": -0.7}, "U 6d": {"electrons_per_atom": 2.7, "centre_eV": null, "lower_mark_eV": null, "upper_mark_eV": -2.0}, "U 5f": {"electrons_per_atom": 2.8, "centre_eV": -0.92, "lower_mark_eV": -2.0, "upper_mark_eV": 0.0}, "S 3p": {"electrons_per_atom": 4.8, "centre_eV": -1.82, "lower_mark_eV": -3.0, "upper_mark_eV": -0.8}}, "shares_within_0.3_eV_of_the_valence_band_top_percent": {"U 5f": 99}, "shares_within_0.3_eV_of_the_conduction_band_bottom_percent": {"U 5f": 68, "S 3p": 18, "La 5d": 5, "Ba 5d": 3, "La 4f": 1, "the rest": 4}, "shares_of_the_highest_filled_state_percent": {"U 5f": 99}, "shares_of_the_lowest_empty_state_percent": {"U 5f": 70, "S 3p": 14, "La 5d": 8, "Ba 5d": 3, "the rest": 4}}, "ground_state": {"method": "r²SCAN+rVV10", "program": "our DFT code", "energy_above_hull_meV_per_atom": 0, "magnetic_order": "antiferromagnetic"}, "notes_on_the_results": {"notes": ["Part of La 5d lies far down, among the s bands, which pull its lower mark down to −11.5 eV, and can pull its centre too, which comes out at −3.47 eV, so neither is given as a value.", "Part of U 6d lies far down, among the s bands, which pull its lower mark down to −11.8 eV, and can pull its centre too, which comes out at −4.38 eV, so neither is given as a value.", "The highest energy at which Ba 5p holds most of the states is −12.20 eV, and the next band begins 0.10 eV above that.", "The remaining notes are on the crystal's structure and ground state.", "The spins lie 7.2 Å or more apart and hardly couple, so they would be paramagnetic at all but the lowest temperatures.", "The ground state's band edges weren't searched for again with spin–orbit coupling, so its gap with that may be too wide."]}, "run_times": {"this_property": ["Our DFT code, r²SCAN+rVV10 single point with density of states, 2 runs (40 atoms, 36 k-points, 200-point k-mesh for the density of states, spin-polarised): 4.0 to 7.6 min each on 16 vCPUs.", "Of these, the runs added for the analysis of the shells (methods run: r²SCAN+rVV10) used 2.0 vCPU-hours.", "Of these, the runs added for the analysis of the band edges (methods run: r²SCAN+rVV10) used 64 vCPU-minutes.", "A calculation may also rest on runs that weren't added for it."]}}